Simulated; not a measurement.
{"material": "amorphous SiO₂/largely crystalline HfO₂ with an oxide layer of Tb, at 10.9×10¹⁴ cations/cm²", "family": "thinner and thicker dipole layers between amorphous silica and largely crystalline hafnia", "design": {"dopant": "Tb", "codopant": null, "share": 50, "cations": 12}, "added_cations_1e14_per_cm2": {"Tb": 10.88}, "method": "Learned potentials made this structure. NEP89 quenched the two films, and PET-MAD relaxed them, and then, with every mass set to 25 u, melted the middle of the stack at 5000 K, held it at 3200 K for 4.5 ps, cooled it to 1400 K in 9 ps and then to 100 K, and relaxed it. r²SCAN in our DFT code at 500 eV (PAW, Γ point, dipole correction) then relaxed it for up to 12 steps, towards 0.12 eV/Å. Atoms tagged 0 stayed where the potentials put them, and those tagged 2 moved as one body. The undoped stacks' and crystalline oxides' values were calculated beforehand in our DFT code, with the same PAW files. A threshold shift is the vacuum step of a blank, which is the same stack with a layer of HfO₂, less this stack's. The learned potential is poor for open 4f shells, so it melted Y in place of Tb, and only the DFT relaxation tells the two apart. There Tb is trivalent, with its 4f electrons held in the core, so their levels are left out of the gap. The blank's layer has as many cations as this one. What HSE06 adds to the blank is taken from a blank with eight. No cell was tested for whether bonds still join the silica to the hafnia.", "check_against_measurements": "At this dose the method failed its check. With La, Al and Y, mean shifts from the blank were 0.37 V off, where predicting no shift gives 0.29, though the three came out in the measured order. From the stack with no layer, which wasn't the check's zero, they were 0.20 V off. The measured values were interpolated or scaled from other doses, and the other elements and quantities are unchecked at this one. No measured shift was compared for Tb.", "limits": "There is no silicon channel, gate metal or fixed charge, and the layer was put at the interface by hand. The potentials have no explicit long-range electrostatics. PET-MAD's energies favour large dipoles more than r²SCAN's do, so it probably exaggerates differences between layers. The slab's free faces can set its gap. The melt's height is fixed by an assumed volume for each oxide, which the added thickness mostly repeats.", "note": "This is one small glass. Its step scatters from glass to glass by 0.6 to 1.2 V, depending on the layer, so only the mean of many is a prediction. A state's shares are as our DFT code divides it among the atoms, and another division would give other shares.", "caution": "Some of these results are doubtful; see the notes after them.", "zero_of_the_shifts": "The blank only adds HfO₂ to HfO₂, which should shift nothing, yet its vacuum step lies 0.41 ± 0.05 V from that of the stack with no layer, for an unknown cause. So the zero of these shifts is unsure by about that much, and those from the blank were mostly more negative than the measured ones.", "threshold_shift_of_all_cells_V": {"mean": -0.633, "standard_error": 0.089, "cells": 128, "mean_from_the_stack_with_no_layer": -0.223}, "r2SCAN": {"vacuum_step_hafnia_less_silica_eV": -1.493, "slab_gap_eV": 4.161, "highest_filled_state_shares": {"O": 0.94, "Si": 0.03, "Hf": 0.0, "Tb": 0.03}, "lowest_empty_state_shares": {"O": 0.5, "Si": 0.01, "Hf": 0.37, "Tb": 0.13}, "threshold_shift_V": -0.336, "largest_force_left_eV_per_angstrom": 0.055, "dopants": {"Tb": {"effective_coordination_number": 5.55, "oxygen_bond_angstrom": 2.278, "share_of_its_oxygens_on_Si": 0.38, "share_of_its_oxygens_on_Hf": 0.54}}, "Si_O_Si_bridges": 41, "oxygens_on_one_Si": 14, "O_O_bonds": 0}, "structure_from_the_learned_potentials": {"cell_angstrom": [10.5, 10.5, 31.0], "elements": "O Si O O O O Si O O O Si O O O Si O O Si O Si O Si O O O Si O Si Si O Si Si O O O O Si O O O O O Si O O O O O Si Si Si Si O O O O O O O O Si O O Si Si Si O O Si O Si O O Hf O Hf Hf Hf Hf O Hf O Hf Hf O O Hf O Hf O Hf O Hf O O Hf O O O Hf O Hf O O O O O O O O O O Hf O O O O O O O O O O O Hf Hf Hf O Hf O O Hf O O O O Hf O Hf O Hf O O O Tb O Tb O Tb O O O O Tb Tb O O O Tb O O O Tb O O Tb O O Tb Tb O Tb Tb O", "tags": "010100001001101001000101011101000010001111011110110101011011111010010011112211221221121212112222111112212221122121222111122212211112121112222121111111111111111111111111111111", "positions_angstrom": [[2.121, 7.28, 5.492], [6.856, 8.606, 10.091], [10.264, 1.556, 8.227], [4.686, 1.045, 14.796], [2.691, 8.242, 7.982], [8.355, 8.876, 7.047], [4.831, 10.38, 6.376], [0.05, 10.174, 6.266], [6.527, 10.088, 10.708], [6.27, 8.581, 8.615], [0.687, 0.964, 7.004], [1.584, 7.262, 10.12], [1.462, 2.605, 10.154], [10.127, 7.461, 5.863], [1.109, 7.494, 11.641], [0.096, 8.623, 8.279], [5.405, 4.219, 6.642], [8.157, 3.418, 13.816], [1.073, 3.748, 7.832], [0.381, 2.865, 8.986], [3.674, 9.359, 5.798], [8.308, 3.637, 10.713], [3.021, 3.514, 5.969], [0.285, 8.908, 11.543], [0.8, 4.905, 5.508], [5.351, 0.147, 13.613], [5.95, 9.287, 14.263], [3.391, 0.733, 15.748], [0.868, 6.426, 6.076], [4.302, 10.356, 12.437], [1.425, 3.586, 6.257], [3.498, 0.993, 8.599], [4.831, 1.484, 5.902], [4.603, 10.494, 7.968], [7.416, 2.251, 10.766], [6.742, 6.724, 6.885], [9.913, 8.779, 6.817], [4.023, 2.496, 8.201], [3.271, 0.473, 10.105], [6.513, 3.589, 13.709], [9.117, 7.522, 15.131], [7.521, 4.919, 10.103], [6.857, 8.356, 7.129], [4.268, 5.253, 13.943], [6.54, 6.228, 13.618], [9.604, 3.505, 9.779], [5.445, 4.89, 11.577], [1.055, 6.288, 7.695], [5.657, 4.903, 13.199], [2.153, 3.301, 11.472], [1.317, 7.613, 8.585], [9.219, 9.185, 11.475], [0.813, 2.128, 5.854], [0.128, 6.345, 12.229], [2.126, 0.716, 7.746], [6.27, 7.228, 10.755], [2.865, 9.722, 15.475], [6.137, 9.443, 6.133], [8.915, 0.292, 11.562], [3.44, 2.335, 11.823], [6.072, 5.652, 10.296], [1.766, 0.423, 12.496], [6.692, 0.843, 12.956], [5.452, 5.758, 7.255], [7.351, 0.787, 11.458], [3.242, 7.932, 6.464], [4.287, 6.706, 6.649], [8.485, 8.516, 10.185], [4.372, 2.923, 6.658], [5.309, 5.519, 8.862], [3.128, 0.732, 11.713], [8.493, 8.552, 12.774], [4.316, 2.183, 21.504], [6.807, 8.211, 18.023], [2.552, 3.509, 23.487], [4.302, 4.923, 23.972], [7.8, 5.868, 20.079], [9.526, 3.269, 21.409], [4.301, 10.17, 23.986], [6.056, 6.035, 23.692], [6.039, 8.486, 21.356], [9.55, 3.506, 23.491], [0.801, 4.921, 23.972], [2.562, 8.647, 21.418], [4.311, 4.699, 21.835], [2.551, 0.783, 23.69], [9.599, 8.425, 21.306], [4.3, 8.797, 25.458], [0.755, 0.727, 20.122], [7.798, 3.548, 25.445], [4.331, 5.778, 20.046], [9.444, 7.12, 19.762], [9.552, 2.255, 25.074], [2.551, 8.757, 23.503], [4.298, 3.551, 25.443], [0.803, 10.169, 23.986], [8.868, 2.023, 14.135], [7.774, 9.871, 21.828], [0.762, 4.622, 21.812], [2.241, 5.82, 16.901], [7.78, 6.461, 17.858], [7.804, 4.921, 23.976], [0.801, 6.355, 25.503], [3.217, 4.21, 16.781], [4.302, 1.112, 25.503], [6.049, 3.511, 23.489], [6.049, 8.758, 23.503], [9.319, 4.509, 19.836], [6.016, 4.621, 19.832], [0.802, 1.111, 25.504], [0.804, 3.55, 25.443], [6.349, 9.651, 19.608], [2.552, 7.502, 25.082], [0.716, 0.859, 18.056], [7.807, 6.355, 25.506], [9.551, 0.778, 23.695], [6.054, 0.784, 23.692], [9.547, 9.797, 19.761], [7.969, 9.491, 16.991], [1.028, 8.093, 17.136], [2.554, 9.656, 19.662], [9.553, 6.033, 23.688], [9.55, 8.755, 23.501], [4.302, 6.356, 25.502], [6.064, 3.245, 21.364], [7.8, 10.169, 23.988], [6.052, 2.259, 25.073], [2.464, 1.9, 19.73], [2.565, 3.254, 21.394], [6.262, 1.826, 19.775], [4.146, 7.362, 21.322], [2.552, 2.26, 25.072], [4.394, 9.879, 21.758], [2.55, 6.035, 23.687], [0.983, 7.443, 21.284], [7.762, 7.357, 21.565], [7.839, 0.708, 20.304], [7.802, 1.11, 25.508], [9.553, 7.501, 25.082], [0.802, 8.796, 25.458], [6.054, 7.504, 25.084], [0.616, 4.939, 17.754], [7.797, 8.795, 25.459], [5.267, 8.14, 16.891], [4.977, 7.388, 14.767], [8.702, 4.613, 14.794], [2.091, 2.612, 17.644], [10.327, 10.086, 15.15], [1.196, 8.255, 14.839], [1.198, 3.267, 12.839], [2.16, 1.78, 15.515], [7.792, 2.104, 21.77], [2.215, 7.572, 12.843], [2.098, 5.297, 13.414], [10.112, 9.668, 17.462], [7.756, 4.66, 21.833], [2.552, 4.826, 11.361], [8.624, 4.025, 12.293], [0.695, 5.731, 19.889], [3.72, 0.768, 17.379], [3.099, 6.759, 18.6], [2.679, 4.531, 19.83], [3.134, 8.794, 17.549], [3.088, 7.202, 15.679], [0.808, 2.137, 21.598], [9.449, 5.795, 16.479], [6.024, 7.143, 19.699], [9.488, 1.804, 19.911], [0.585, 1.449, 13.937], [4.365, 0.722, 19.867], [0.805, 9.924, 21.794], [8.729, 6.371, 13.267], [8.23, 9.581, 14.722], [0.899, 5.925, 15.237]]}, "structure_after_r2SCAN": {"cell_angstrom": [10.5, 10.5, 31.0], "elements": "O Si O O O O Si O O O Si O O O Si O O Si O Si O Si O O O Si O Si Si O Si Si O O O O Si O O O O O Si O O O O O Si Si Si Si O O O O O O O O Si O O Si Si Si O O Si O Si O O Hf O Hf Hf Hf Hf O Hf O Hf Hf O O Hf O Hf O Hf O Hf O O Hf O O O Hf O Hf O O O O O O O O O O Hf O O O O O O O O O O O Hf Hf Hf O Hf O O Hf O O O O Hf O Hf O Hf O O O Tb O Tb O Tb O O O O Tb Tb O O O Tb O O O Tb O O Tb O O Tb Tb O Tb Tb O", "tags": "010100001001101001000101011101000010001111011110110101011011111010010011112211221221121212112222111112212221122121222111122212211112121112222121111111111111111111111111111111", "positions_angstrom": [[2.121, 7.28, 5.492], [6.863, 8.661, 10.08], [10.264, 1.556, 8.227], [4.656, 1.268, 14.703], [2.691, 8.242, 7.982], [8.355, 8.876, 7.047], [4.831, 10.38, 6.376], [0.05, 10.174, 6.266], [6.525, 10.157, 10.666], [6.27, 8.581, 8.615], [0.687, 0.964, 7.004], [1.59, 7.309, 10.116], [1.472, 2.616, 10.14], [10.127, 7.461, 5.863], [1.123, 7.603, 11.613], [0.096, 8.623, 8.279], [5.405, 4.219, 6.642], [8.14, 3.518, 13.801], [1.073, 3.748, 7.832], [0.381, 2.865, 8.986], [3.674, 9.359, 5.798], [8.311, 3.71, 10.673], [3.021, 3.514, 5.969], [0.278, 9.004, 11.518], [0.8, 4.905, 5.508], [5.333, 0.337, 13.558], [5.96, 9.508, 14.23], [3.363, 0.966, 15.665], [0.868, 6.426, 6.076], [4.276, 10.432, 12.427], [1.425, 3.586, 6.257], [3.498, 0.993, 8.599], [4.831, 1.484, 5.902], [4.603, 10.494, 7.968], [7.401, 2.336, 10.662], [6.742, 6.724, 6.885], [9.913, 8.779, 6.817], [4.023, 2.496, 8.201], [3.26, 0.491, 10.103], [6.503, 3.712, 13.737], [9.171, 7.693, 15.053], [7.558, 5.012, 10.066], [6.857, 8.356, 7.129], [4.264, 5.382, 13.891], [6.533, 6.358, 13.579], [9.624, 3.551, 9.77], [5.491, 4.94, 11.565], [1.055, 6.288, 7.695], [5.664, 5.017, 13.19], [2.169, 3.375, 11.414], [1.317, 7.613, 8.585], [9.212, 9.288, 11.425], [0.813, 2.128, 5.854], [0.155, 6.455, 12.213], [2.126, 0.716, 7.746], [6.299, 7.281, 10.757], [2.801, 9.968, 15.366], [6.137, 9.443, 6.133], [8.9, 0.396, 11.53], [3.432, 2.392, 11.8], [6.092, 5.708, 10.28], [1.736, 0.499, 12.472], [6.656, 1.021, 12.859], [5.452, 5.758, 7.255], [7.332, 0.887, 11.38], [3.242, 7.932, 6.464], [4.287, 6.706, 6.649], [8.495, 8.61, 10.135], [4.372, 2.923, 6.658], [5.309, 5.519, 8.862], [3.1, 0.796, 11.693], [8.465, 8.663, 12.711], [4.306, 2.466, 21.317], [6.752, 8.467, 17.876], [2.539, 3.801, 23.314], [4.289, 5.215, 23.8], [7.796, 6.169, 19.909], [9.517, 3.571, 21.229], [4.289, 10.462, 23.814], [6.044, 6.327, 23.52], [6.019, 8.786, 21.196], [9.538, 3.797, 23.318], [0.789, 5.212, 23.8], [2.55, 8.924, 21.261], [4.317, 4.981, 21.672], [2.539, 1.075, 23.518], [9.583, 8.712, 21.152], [4.288, 9.088, 25.286], [0.73, 1.001, 19.969], [7.785, 3.839, 25.273], [4.33, 6.05, 19.902], [9.445, 7.444, 19.564], [9.54, 2.546, 24.902], [2.538, 9.049, 23.33], [4.286, 3.843, 25.271], [0.79, 10.46, 23.814], [8.814, 2.104, 14.136], [7.742, 10.168, 21.661], [0.746, 4.914, 21.632], [2.265, 6.03, 16.78], [7.742, 6.727, 17.73], [7.791, 5.213, 23.804], [0.789, 6.647, 25.331], [3.269, 4.447, 16.659], [4.29, 1.404, 25.33], [6.036, 3.802, 23.316], [6.037, 9.05, 23.33], [9.322, 4.827, 19.648], [6.017, 4.909, 19.662], [0.79, 1.402, 25.332], [0.792, 3.841, 25.271], [6.334, 9.931, 19.433], [2.54, 7.794, 24.91], [0.685, 1.058, 17.904], [7.795, 6.646, 25.334], [9.539, 1.07, 23.523], [6.041, 1.075, 23.52], [9.521, 10.096, 19.636], [7.937, 9.709, 16.846], [1.0, 8.206, 17.048], [2.511, 9.917, 19.506], [9.54, 6.325, 23.516], [9.537, 9.046, 23.329], [4.289, 6.648, 25.33], [6.055, 3.529, 21.187], [7.788, 10.46, 23.816], [6.04, 2.55, 24.901], [2.423, 2.17, 19.578], [2.549, 3.517, 21.233], [6.261, 2.128, 19.605], [4.12, 7.64, 21.165], [2.54, 2.551, 24.9], [4.378, 10.165, 21.581], [2.538, 6.327, 23.515], [0.96, 7.735, 21.139], [7.758, 7.653, 21.392], [7.827, 1.011, 20.138], [7.79, 1.401, 25.336], [9.541, 7.793, 24.91], [0.79, 9.088, 25.286], [6.041, 7.796, 24.911], [0.688, 5.002, 17.613], [7.785, 9.087, 25.287], [5.221, 8.346, 16.747], [4.924, 7.602, 14.604], [8.722, 4.719, 14.756], [1.976, 2.933, 17.526], [10.332, 10.251, 15.096], [1.137, 8.404, 14.721], [1.189, 3.384, 12.761], [2.152, 2.039, 15.431], [7.786, 2.395, 21.604], [2.256, 7.684, 12.779], [2.107, 5.392, 13.355], [10.084, 9.809, 17.38], [7.754, 4.95, 21.655], [2.589, 4.888, 11.282], [8.602, 4.077, 12.264], [0.723, 6.034, 19.718], [3.721, 0.976, 17.274], [3.066, 6.994, 18.484], [2.692, 4.78, 19.68], [3.099, 9.035, 17.421], [3.047, 7.422, 15.558], [0.783, 2.421, 21.446], [9.454, 5.95, 16.431], [5.997, 7.43, 19.565], [9.477, 2.111, 19.736], [0.574, 1.586, 13.901], [4.351, 1.002, 19.655], [0.795, 10.214, 21.639], [8.734, 6.488, 13.23], [8.228, 9.825, 14.614], [0.884, 6.078, 15.154]]}, "notes_on_the_results": {"known_limit": "Where our DFT code holds a lanthanide's 4f shell in the core, it uses pslibrary's PAW files with an added f projector. That projector was set by agreement with VASP, so a repeat in VASP isn't wholly independent. "}, "run_times": ["melt and quench of 2 cells with the learned potential PET-MAD, 64 runs (174 atoms): 2,714 to 5,619 s each on 4 vCPUs (AMD EPYC, Intel Xeon).", "r²SCAN relaxation in our DFT code, 128 runs (174 atoms): 144 to 793 s each on 16 vCPUs (AMD EPYC, Intel Xeon).", "HSE06 single point in our DFT code, 4 runs (174 atoms): 538 to 1,112 s each on 16 vCPUs (AMD EPYC, Intel Xeon)."]}